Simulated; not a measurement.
{"formula": "CaCu3V4O12", "space_group": "R-3", "property": "electric field gradients and quadrupole couplings", "method": {"name": "r²SCAN+U (U = 1 eV on V)", "program": "dft", "known_error": "In our tests on 74 crystals, none a known magnet or with a U, 83 quadrupole couplings lay typically 10% from the measured ones, but small ones can be far off, and in four salts with nearly degenerate d orbitals Fe's Mössbauer splittings were mostly 1.6 to 3 times too large."}, "notes": ["The gradients are for atoms at rest. Vzz is the tensor's principal value of largest size. A coupling is the size of eQVzz/h, for the isotope's tabulated quadrupole moment Q (Stone, IAEA, INDC(NDS)-0833, 2021). A site's number counts its element's sites in the structure's order.", "The remaining notes are on the crystal's structure and ground state.", "The measured crystal that matches it was made under high pressure, and may be only metastable at normal pressure.", "r²SCAN binds monovalent Cu in oxides too weakly against divalent Cu and the metal, by about 0.1 eV for each Cu atom in our test against measurement. So it makes Cu₂O unstable against CuO and Cu, though the real one is stable.", "r²SCAN+U can choose the wrong magnetic order, or give one to a crystal that really has none.", "With a U, an order of the d orbitals can distort a crystal far more than it really does."], "caution": "The crystal's structure or ground state is in some doubt; see the notes after the results.", "values": {"sites": {"Ca": {"Vzz_1e21_V_per_m2": -0.38, "asymmetry": 0.42, "isotope": "43Ca", "quadrupole_coupling_size_MHz": 0.374, "highest_NQR_line_MHz": 0.079}, "Cu": {"Vzz_1e21_V_per_m2": -7.39, "asymmetry": 0.1, "isotope": "63Cu", "quadrupole_coupling_size_MHz": 39.3, "highest_NQR_line_MHz": 19.7}, "V1": {"Vzz_1e21_V_per_m2": 7.54, "asymmetry": 0.27, "isotope": "51V", "quadrupole_coupling_size_MHz": 9.48, "highest_NQR_line_MHz": 2.02}, "V2": {"Vzz_1e21_V_per_m2": 5.54, "asymmetry": 0.38, "isotope": "51V", "quadrupole_coupling_size_MHz": 6.96, "highest_NQR_line_MHz": 1.47}, "O1": {"Vzz_1e21_V_per_m2": -3.86, "asymmetry": 0.18, "isotope": "17O", "quadrupole_coupling_size_MHz": 2.39, "highest_NQR_line_MHz": 0.712}, "O2": {"Vzz_1e21_V_per_m2": -3.63, "asymmetry": 0.26, "isotope": "17O", "quadrupole_coupling_size_MHz": 2.24, "highest_NQR_line_MHz": 0.665}}}, "structure": {"cell": {"a": 10.324, "c": 6.3}, "sites": [["Ca", "3a", 0, 0, 0], ["Cu", "9e", 0.5, 0, 0], ["V", "3b", 0, 0, 0.5], ["V", "9d", 0.5, 0, 0.5], ["O", "18f", 0.0183, 0.1593, 0.6789], ["O", "18f", 0.0443, 0.2645, 0.074]], "relaxed_in": "r²SCAN+U (U = 1 eV on V)", "starting_structure": "a measured one from the Crystallography Open Database"}, "ground_state": {"method": "r²SCAN+U", "program": "dft", "energy_above_hull_meV_per_atom": 17, "magnetic_order": "ferrimagnetic"}, "notes_on_the_results": {"notes": ["Among the atoms of Cu, Vzz lies along 3 different directions.", "By Löwdin's projections, Cu's d orbitals hold 9.34 electrons, and dxy + dx²−y² − (dxz + dyz)/2 − dz² is −0.54, with z along the axis of Vzz. These counts move charge from anions to cations, so they compare only between sites with like neighbours, and to about 0.03 electron. A positive imbalance makes Vzz more positive, but uneven p orbitals, which aren't counted, often outweigh it.", "At Ca, V1, V2, O1 and O2, a coarser mesh of k-points may change the gradient by up to a quarter, or by 0.04 × 10²¹ V/m² where it is small.", "The gradients are those of the magnetic state, whose order, uneven filling of the orbitals or slight distortion can give a site a gradient or an asymmetry that the structure's symmetry forbids. Where it makes a site's atoms differ, the largest is given. Vzz runs from −7.39 to −6.51 at Cu, from +4.24 to +5.54 at V2 and from −3.86 to −3.21 at O1. An NQR line leaves out the hyperfine field of that order, which would split it.", "The remaining notes are on the crystal's structure and ground state.", "The crystal's relaxation began in space group Im-3 with 20 atoms in the primitive cell, and didn't keep that symmetry.", "The electrons with a U may settle in several states, and this is the lowest that a search found in this cell.", "The crystal comes out as a metal with its U, which suits insulators: a U favours moments, and an order of charges or orbitals that would open a gap can be missed."]}, "run_times": {"this_property": ["r²SCAN+U single point with electric field gradients, 2 runs (20 atoms, spin-polarised): 2.8 min (8×8×8 k-mesh) and 4.9 min (10×10×10 k-mesh) on 16 vCPUs (AMD EPYC).", "r²SCAN+U single point (20 atoms, 8×8×8 k-mesh, spin-polarised): 3.3 min on 16 vCPUs (Intel Xeon).", "Together these used 2.9 vCPU-hours."]}}